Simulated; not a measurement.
{"formula": "HfV2", "space_group": "Fd-3m", "property": "relaxed structure and ground state", "method": {"name": "vdW-DF3-opt2", "program": "VASP 6.6.1", "in_general": "The crystal is relaxed with density functional theory in VASP, a plane-wave PAW code, using vdW-DF3-opt2, a nonlocal van der Waals functional, with spin. DFT starts from a learned potential's guess (PET-MAD or PET-OMat) where that lies near the starting structure, and from the starting structure too where the guess goes far. A few collinear magnetic orders are tried wherever a moment survives, and the relaxation keeps the starting symmetry unless such an order lowers it. All this is at 0 K, for perfectly ordered crystals, without zero-point energy, spin–orbit coupling or a Hubbard U. VASP gives the energies, forces and stresses, and our own optimiser moves the atoms and the cell, with the stress corrected for the finite cutoff."}, "values": {"volume_Å3_per_atom": 15.85, "density_g_per_cm3": 9.79, "formation_energy_eV_per_atom": 0.031, "band_gap_eV": 0.0, "magnetic_order": "none"}, "structure": {"origin_choice": 2, "cell": {"a": 7.245}, "sites": [["Hf", "8a", 0.125, 0.125, 0.125], ["V", "16d", 0.5, 0.5, 0.5]], "relaxed_in": "vdW-DF3-opt2", "starting_structure": "a measured one from the Crystallography Open Database", "before_relaxation": {"space_group": "Fd-3m", "origin_choice": 2, "cell": {"a": 7.387}, "sites": [["Hf", "8a", 0.125, 0.125, 0.125], ["V", "16d", 0.5, 0.5, 0.5]]}}, "measured": ["Measured at an unlisted temperature: a = 7.387 Å (Rapp and Benediktsson, Physics Letters A 74, 449, 1979; COD 1538991). The relaxed volume is 5.7% smaller."], "notes_on_the_results": {"notes": ["Relaxed HfV₂: space group Fd-3m, 6 atoms in the primitive cell, 15.85 Å³ per atom, 9.79 g/cm³", "Neighbours: Hf has 12 V at 3.00 Å and 4 Hf at 3.14 Å. V has 6 V at 2.56 Å and 6 Hf at 3.00 Å [icosahedron].", "Formation energy: 0.031 eV per atom, from hcp Hf (space group P6_3/mmc) and bcc V (space group Im-3m).", "Magnetism: no moments. No lower state came from starting with parallel or opposed spins. The first, coarse run had moments, which died in the relaxation.", "Band gap (vdW-DF3-opt2): none, so it is a metal. The density of states at the Fermi level, averaged over about 0.1 eV, is 2.17 per eV per atom."]}, "run_times": {"this_calculation": ["VASP, vdW-DF3-opt2 single point, 10 runs: from 45 s (6 atoms, 6×6×6 k-mesh, light settings) to 2.4 min (6 atoms, 6×6×6 k-mesh, spin-polarised, light settings) on 16 vCPUs (AMD EPYC), summing to 14 min.", "The learned potential PET-OMat, finite-difference Hessian to precondition DFT's relaxation, 2 runs (6 atoms): 11 to 12 s each on 4 vCPUs (AMD EPYC).", "VASP, vdW-DF3-opt2 relaxation, 2 runs (6 atoms, 6×6×6 k-mesh, spin-polarised, 3 steps): 3.2 to 3.8 min each on 16 vCPUs (AMD EPYC).", "VASP, vdW-DF3-opt2 single point with band energies (6 atoms, 8×8×8 k-mesh, bands at 51 k-points): 94 s on 16 vCPUs (AMD EPYC).", "Together these used 6.0 vCPU-hours."]}}